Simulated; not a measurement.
{"formula": "K2LiPuBr6", "space_group": "P2_1/c", "property": "Bader charges", "method": {"name": "r²SCAN+U (U = 1 eV on Pu), with Bader's analysis of the density", "program": "our DFT code", "known_error": "In our tests on over 100 crystals, our DFT code's and VASP's mean charges of an element differed by 0.01 e in the median, and by about 0.3 e at most, in perchlorates, where our DFT code's match a calculation with all the electrons."}, "notes": ["A Bader charge is not an oxidation state: in a salt it's usually smaller, and in an alloy it also counts how the atoms share the space.", "Our own script averages the atoms' charges, and gives any maximum of the density on a bond between two like atoms of a non-metal or metalloid to those atoms.", "The values leave out spin–orbit coupling.", "The remaining notes are on the crystal's structure and ground state.", "With spin–orbit coupling a gap in r²SCAN+U is usually too narrow, so it needn't be nearer the real one than the gap without.", "r²SCAN+U can choose the wrong magnetic order, or give one to a crystal that really has none."], "caution": "The crystal's structure or ground state is in some doubt; see the notes after the results.", "values": {"mean_charges_e": {"K": 0.86, "Li": 0.92, "Pu": 1.94, "Br": -0.76}, "mean_basin_volumes_Å3": {"K": 22.5, "Li": 4.2, "Pu": 21.3, "Br": 41.8}}, "structure": {"cell": {"a": 7.53, "b": 7.925, "c": 13.088, "beta": 124.35}, "sites": [["K", "4e", 0.2209, 0.0765, 0.7466], ["Li", "2a", 0, 0, 0], ["Pu", "2d", 0.5, 0, 0.5], ["Br", "4e", 0.1383, 0.2027, 0.4488], ["Br", "4e", 0.2553, 0.6958, 0.4508], ["Br", "4e", 0.3428, 0.0235, 0.2434]], "relaxed_in": "r²SCAN+U (U = 1 eV on Pu)", "starting_structure": "a calculated one from the Alexandria database"}, "ground_state": {"method": "r²SCAN+U", "program": "our DFT code", "energy_above_hull_meV_per_atom": 24, "magnetic_order": "ferromagnetic", "kind_of_order_is_decided_in_this_method": false}, "notes_on_the_results": {"notes": ["The remaining notes are on the crystal's structure and ground state.", "The ground state's moments on plutonium are the spins alone, without the orbital moments that spin–orbit coupling brings. The real moments on plutonium, and their order, may be quite different, or they may vanish.", "The magnetic order is undecided, since the lowest states are too close to rank with confidence. The spins lie 7.5 Å or more apart and hardly couple, so they would be paramagnetic at all but the lowest temperatures."]}, "run_times": {"this_property": ["Our DFT code, r²SCAN+U single point with Bader charges (20 atoms, 72 k-points, spin-polarised): 61 s on 16 vCPUs (Intel Xeon)."]}}